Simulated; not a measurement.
{"formula": "Bi12TiO20", "space_group": "I23", "property": "the band gap in LAK, TASK, mTASK or HLE17, semilocal stand-ins for a hybrid", "method": {"name": "a meta-GGA made for gaps, starting from the crystal as relaxed in r²SCAN", "program": "VASP 6.6.1", "settings": {"functional": "LAK"}, "run_in": "LAK", "in_general": "Each meta-GGA is self-consistent on the ground state's structure and magnetic order, without spin–orbit coupling. Against measured gaps, our mean signed errors for s–p semiconductors and for insulators over 4.5 eV were: TASK +0.1 and −0.5 eV, mTASK +0.4 and +0.5, LAK −0.2 and −2.4, HLE17 −0.3 and −1.7, and r²SCAN −0.6 and −2.5. All were low for oxides with empty d shells, and TASK averaged −0.7 in oxides and fluorides. VASP gives the levels, and our own scripts find the band edges. Any check in GPAW calls Libxc through a wrapper of our own for LAK and HLE17, and makes some of its PAW files afresh."}, "structure": {"cell": {"a": 10.217}, "sites": [["Bi", "24f", 0.0159, 0.1769, 0.3189], ["Ti", "2a", 0, 0, 0], ["O", "8c", 0.1932, 0.1932, 0.1932], ["O", "8c", 0.3967, 0.3967, 0.3967], ["O", "24f", 0.0125, 0.3667, 0.7478]], "relaxed_in": "r²SCAN", "starting_structure": "a calculated one from the Materials Project"}, "values": {"band_gap_in_LAK_in_eV": 2.97, "excess_of_the_least_direct_gap_over_the_band_gap_in_LAK_in_eV": 0.4}, "notes_on_the_results": {"notes": ["Band gap in LAK, by VASP, on the structure that r²SCAN gave: 2.97 eV, indirect, from Γ to H. The least direct gap is 3.37 eV, at a point near k = (0.6, 0, 0). Here k is in the reciprocal axes of the conventional cell.", "Band gap in r²SCAN itself, by our DFT code in the ground state: 2.86 eV, indirect, from Γ to H."]}, "run_times": {"this_calculation": ["VASP, LAK ground state and band-edge search (33 atoms, 3×3×3 k-mesh): 26 min on 16 vCPUs (Intel Xeon)."]}}